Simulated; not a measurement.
{"reaction": "La(NHMe)3 → LaH(NHMe)2 + HN=CH2", "what": "β-Hydride elimination from NHMe in tris(methylamido)lanthanum, in the gas", "ligands": {"NHMe": "methylamido"}, "about": "Each species is calculated as one uncharged molecule in vacuum, in its lowest form found, whatever its form in a real solid, liquid or vapour. Molecules are chosen to fill series, and some have never been made.", "series": ["β-Hydride elimination from NHMe in M(NHMe)3, in the gas", "β-Hydride elimination from X in LaX3, in the gas"], "method": {"program": "The DFT code, in Gaussian basis sets, with all electrons and scalar relativity (X2C).", "structures": "Shapes, conformers and spins were searched with the learned potential OrbMol-v2. The lowest few of each spin were then relaxed in PBE0-D3(BJ), which also gave the harmonic vibrations. That used x2c-TZVPPall on C and H, and the energies' basis on other atoms.", "energies": "Single points on those structures, each with a search for lower electronic states, in x2c-TZVPPall (quadruple zeta from K on) with added diffuse functions, and with no counterpoise correction. Open shells are unrestricted, and so is a singlet where that lowers it. Each species has the spin that is lowest in ωB97M-V, which is the main method. ωB97M(2) is a double hybrid.", "CCSD(T)": "On restricted Hartree–Fock orbitals, in x2c-TZVPPall, plus MP2's change on going to x2c-QZVPPall with added diffuse functions. Hf to Hg instead have cc-pwCVTZ-PP and cc-pwCVQZ-PP, with core potentials. The valence is correlated, with any shells just under it, and the rest is frozen. It isn't extrapolated to a complete basis.", "thermal_terms": "An ideal gas at 1 bar, of rigid rotors with PBE0-D3(BJ)'s unscaled harmonic vibrations. The entropy of modes under about 100 cm⁻¹ is damped by Grimme's formula. Only one conformer counts, so entropies and free energies of floppy molecules are rough. All the methods share these terms, and the spin–orbit shift.", "charges_and_bond_orders": "Intrinsic charges and spin populations come from the DFT code's own form of intrinsic atomic orbitals, and bond orders are Wiberg–Mayer indices in similar orbitals.", "spin_orbit_coupling": "Its shift is that of self-consistent two-component PBE0, in a triple-zeta basis with spin–orbit core potentials on heavy atoms. A light degenerate radical has its first-order lowering instead, and a free F, Cl or Br atom has its hydride's shift plus that lowering (an atom's from the DFT code's built-in PBE atom)."}, "check_against_measurements": "This kind of step is unchecked, as the check had no such case. On 16 measured enthalpies of reductive elimination (of H2, CH4, SiH4 or a halogen, mostly from groups 13 and 14), ωB97M-V is off by a mean of 11 kJ/mol (3.7%), and passes the marks that were set beforehand.", "check_of_the_search": "Of 139 random reactions that were searched again, with 2.5 times the effort and other random starts, 0 of 263 species and 2 of 32 saddles came out over 4 kJ/mol lower. The largest fall in a barrier was 41 kJ/mol (13%). The reaction enthalpies moved by a mean of 0.1 kJ/mol (0.04%). That leaves out 1 whose repeat hadn't ended.", "products_less_reactants": {"enthalpy_at_298_K_kJ_per_mol": {"ωB97M-V": 199.3, "PBE0-D3(BJ)": 213.6, "r²SCAN-D4": 210.4, "ωB97M(2)": 203.2, "CCSD(T)": 199.1}, "agreement": "The 5 values agree on its sign. They span 15 kJ/mol, or 7% of ωB97M-V's.", "its_parts_kJ_per_mol": {"ωB97M-V electronic energy": 218.6, "spin–orbit shift": 0.0, "PBE0-D3(BJ) zero-point energy": -20.5, "heating to 298 K": 1.2}, "PBE0-D3(BJ)_entropy_at_298_K_J_per_mol_K": 161, "ωB97M-V_Gibbs_energy_at_1_bar_kJ_per_mol": {"298 K": 151, "500 K": 117, "700 K": 82}, "D3(BJ)_dispersion's_part_of_PBE0's_value_kJ_per_mol": 8.0}, "barrier": {"path": "One step, in the reactant's spin, in which a hydrogen moves from the ligand's β carbon to the centre, through a four-membered ring. No other mechanism was searched, and one may be faster.", "search": "It's the lowest found in 32 tries with the learned potential OrbMol-v2, refined in PBE0-D3(BJ). It was followed downhill to both sides in PBE0-D3(BJ) too. ", "check_against_measurements": "This reaction counts as unchecked, as the check had too few cases like it. A check on 9 measured activation energies (of β-hydride elimination from alkyls of B, Al and Ga, and of the decay of SiH4, Si2H6 and GeH4) missed its marks, as only 5 gave a saddle in PBE0. With ωB97M-V added for such saddles, 9 of the same cases give one, and ωB97M-V is off by a mean of 10 kJ/mol (6.3%), and most on Si2H6, whose saddle lies under its products. Its changes between like molecules are 83% off, and too few are clear for a verdict.", "notes": ["In enthalpy the saddle lies below the separate products, so parting those takes more than this barrier."], "from_the_separate_reactants_to_the_saddle_without_tunnelling": {"enthalpy_at_298_K_kJ_per_mol": {"ωB97M-V": 122.2, "PBE0-D3(BJ)": 135.7, "r²SCAN-D4": 130.4, "ωB97M(2)": 124.4, "CCSD(T)": 120.3}, "agreement": "The 5 values agree on its sign. They span 15 kJ/mol, or 13% of ωB97M-V's.", "its_parts_kJ_per_mol": {"ωB97M-V electronic energy": 138.6, "spin–orbit shift": 0.1, "PBE0-D3(BJ) zero-point energy": -15.7, "heating to 298 K": -0.8}, "PBE0-D3(BJ)_entropy_at_298_K_J_per_mol_K": 8, "ωB97M-V_Gibbs_energy_at_1_bar_kJ_per_mol": {"298 K": 120, "500 K": 118, "700 K": 115}, "D3(BJ)_dispersion's_part_of_PBE0's_value_kJ_per_mol": -1.5}, "saddle_in_PBE0-D3(BJ)": {"imaginary_wavenumber_cm⁻¹": 187, "breaking": [{"bond": "C–H", "length_Å": 2.712, "order": 0.06}, {"bond": "La–N", "length_Å": 2.636, "order": 0.34}], "forming": [{"bond": "La–H", "length_Å": 2.211, "order": 0.73}], "moving_hydrogen's_intrinsic_charge_e": -0.41, "centre's_intrinsic_charge_e": 1.01, "atoms_Å": "La 0.000 0.000 0.000; C 1.210 -2.467 1.459; N 1.673 -1.213 0.912; H 1.367 -2.568 2.542; H 0.119 -2.562 1.306; H 1.646 -3.355 0.981; H 2.669 -1.100 1.048; C -0.946 2.204 -1.976; N 0.287 1.793 -1.345; H -1.265 3.223 -1.713; H -1.769 1.540 -1.655; H -0.933 2.141 -3.073; H 1.060 2.374 -1.640; C -2.400 0.593 2.073; N -1.375 1.305 1.831; H -2.290 -0.478 2.216; H -1.989 -0.961 -0.111; H -3.409 0.998 2.160; H -1.602 2.288 1.707"}}, "rates": {"method": "Transition-state theory for this one path, with no tunnelling or recrossing. It's capped where the step or its reverse would outrun the collisions of hard spheres 5 Å across. It's the forward rate alone, in the high-pressure limit, so a small molecule at a reactor's pressure can be far slower, and a surface far faster. The rates aren't checked against measurements, and an error of 10 kJ/mol changes one 8-fold at 300 °C. The methods share their entropies, whose error can be tenfold too, and isn't in the spread.", "200 °C": {"log10_of_the_rate_per_s": {"ωB97M-V": -3.5, "PBE0-D3(BJ)": -5.1, "r²SCAN-D4": -4.7, "ωB97M(2)": -3.9, "CCSD(T)": -3.5}, "spread_across_methods_in_powers_of_ten": 1.6, "in_ωB97M-V": {"set_by": "the products' parting", "ΔH_kJ_per_mol": 198, "log10_of_the_prefactor_of_exp(−ΔH/RT)_per_s": 18.4}}, "300 °C": {"log10_of_the_rate_per_s": {"ωB97M-V": 0.4, "PBE0-D3(BJ)": -0.9, "r²SCAN-D4": -0.6, "ωB97M(2)": 0.0, "CCSD(T)": 0.4}, "spread_across_methods_in_powers_of_ten": 1.3, "in_ωB97M-V": {"set_by": "the products' parting", "ΔH_kJ_per_mol": 197, "log10_of_the_prefactor_of_exp(−ΔH/RT)_per_s": 18.4}}, "400 °C": {"log10_of_the_rate_per_s": {"ωB97M-V": 3.1, "PBE0-D3(BJ)": 2.0, "r²SCAN-D4": 2.2, "ωB97M(2)": 2.8, "CCSD(T)": 3.1}, "spread_across_methods_in_powers_of_ten": 1.1, "in_ωB97M-V": {"set_by": "the products' parting", "ΔH_kJ_per_mol": 196, "log10_of_the_prefactor_of_exp(−ΔH/RT)_per_s": 18.3}}}, "species": [{"species": "La(NHMe)3", "name": "tris(methylamido)lanthanum", "formula": "C3H12LaN3", "spin": "singlet", "starts_relaxed": {"by the learned potential": 32, "by DFT, until clearly higher": 2}, "in_PBE0-D3(BJ)": {"bonds_to_the_centre": [{"ligand": "NHMe", "count": 3, "distances_Å": {"La–N": 2.27}, "bond_order": 1.01, "relaxed_force_constant_N_per_m": 186, "ligand's_intrinsic_charge_e": -0.38}], "angles_degrees": {"N–La–N": [120]}, "centre's_charge_e": {"intrinsic": 1.13, "Bader": 2.02}, "dipole_moment_D": 0.01, "highest_filled_level_eV": -5.52, "orbital_gap_eV": 4.56, "zero_point_energy_kJ_per_mol": 412.3, "entropy_at_298_K_J_per_mol_K": 462, "strongest_harmonic_infrared_bands_[cm⁻¹,km/mol]": [[458, 434], [500, 327], [1094, 228], [2954, 294], [3001, 458]], "atoms_Å": "La 0.000 0.000 0.000; C 2.569 -1.902 -0.225; N 1.292 -1.812 0.448; H 2.668 -2.780 -0.878; H 2.706 -1.027 -0.881; H 3.433 -1.903 0.454; H 1.154 -2.611 1.054; C -0.138 2.714 -1.697; N 0.730 1.582 -1.455; H 0.297 3.680 -1.406; H -1.060 2.611 -1.101; H -0.467 2.807 -2.741; H 1.581 1.665 -1.997; C -2.425 -0.809 1.928; N -2.018 0.233 1.012; H -1.641 -1.582 1.985; H -3.340 -1.336 1.626; H -2.575 -0.463 2.960; H -2.730 0.950 0.952"}}, {"species": "LaH(NHMe)2", "name": "hydridobis(methylamido)lanthanum", "formula": "C2H9LaN2", "spin": "singlet", "starts_relaxed": {"by the learned potential": 32, "by DFT, until clearly higher": 3}, "in_PBE0-D3(BJ)": {"bonds_to_the_centre": [{"ligand": "H", "count": 1, "distances_Å": {"La–H": 2.161}, "bond_order": 0.83, "relaxed_force_constant_N_per_m": 89, "ligand's_intrinsic_charge_e": -0.41}, {"ligand": "NHMe", "count": 2, "distances_Å": {"La–N": 2.241}, "bond_order": 1.08, "relaxed_force_constant_N_per_m": 201, "ligand's_intrinsic_charge_e": -0.33}], "angles_degrees": {"H–La–N": [117], "N–La–N": [124]}, "centre's_charge_e": {"intrinsic": 1.07, "Bader": 1.98}, "dipole_moment_D": 3.06, "highest_filled_level_eV": -5.9, "orbital_gap_eV": 4.73, "zero_point_energy_kJ_per_mol": 286.7, "entropy_at_298_K_J_per_mol_K": 395, "strongest_harmonic_infrared_bands_[cm⁻¹,km/mol]": [[199, 280], [494, 526], [509, 192], [1249, 750], [3006, 217]], "atoms_Å": "La 0.000 0.000 0.000; H -0.726 1.624 1.228; C -1.603 0.992 -2.487; N -0.666 -0.054 -2.139; H -2.576 0.618 -2.831; H -1.228 1.686 -3.249; H -1.817 1.612 -1.599; H -0.447 -0.632 -2.940; C 2.073 -0.863 2.173; N 1.674 -1.233 0.832; H 3.107 -0.502 2.243; H 1.442 -0.032 2.534; H 1.954 -1.669 2.908; H 2.245 -1.989 0.475"}}, {"species": "HN=CH2", "name": "methanimine", "formula": "CH3N", "smiles": "C=N", "spin": "singlet"}], "run_times": ["search over shapes, conformers and spins, with the learned potential OrbMol-v2, 3 runs (5 to 19 atoms): 16 to 141 s each on 4 vCPUs (AMD EPYC).", "PBE0-D3(BJ) relaxations and vibrations, in the DFT code, 2 runs (14 to 19 atoms): 431 to 518 s each on 8 vCPUs (AMD EPYC).", "single points in four functionals, with PBE0's charges and bond orders, in the DFT code, 3 runs (14 to 19 atoms): 143 to 220 s each on 8 vCPUs (AMD EPYC).", "PBE0-D3(BJ) relaxations and vibrations, in the DFT code (5 atoms): 31 s on 4 vCPUs (AMD EPYC).", "single points in four functionals, with PBE0's charges and bond orders, in the DFT code (5 atoms): 21 s on 4 vCPUs (AMD EPYC).", "PBE0 single points without and with spin–orbit coupling, in the DFT code, 2 runs (19 atoms): 16 s each on 8 vCPUs (AMD EPYC).", "CCSD(T) in a triple-zeta basis, and MP2 in a quadruple-zeta one, in the DFT code, 2 runs (19 atoms): 363 to 437 s each on 32 vCPUs (AMD EPYC).", "PBE0 single points without and with spin–orbit coupling, in the DFT code, 2 runs (5 to 14 atoms): 6 to 11 s each on 4 vCPUs (AMD EPYC).", "CCSD(T) in a triple-zeta basis, and MP2 in a quadruple-zeta one, in the DFT code (14 atoms): 127 s on 16 vCPUs (AMD EPYC).", "CCSD(T) in a triple-zeta basis, and MP2 in a quadruple-zeta one, in the DFT code (5 atoms): 10 s on 4 vCPUs (AMD EPYC).", "search for the saddle point, with the learned potential OrbMol-v2 (19 atoms): 230 s on 4 vCPUs (Intel Xeon).", "PBE0-D3(BJ) saddle search and vibrations, in the DFT code (19 atoms): 1,041 s on 8 vCPUs (AMD EPYC)."]}